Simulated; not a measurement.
{"formula": "Sc2Pt2Zn3", "space_group": "C2/m", "property": "plasma frequency and Fermi velocity", "method": {"name": "r²SCAN", "program": "The DFT code and BoltzTraP2 26.3.1", "known_error": "In our tests on 28 metals, its plasma frequencies missed the measured ones by 13% in the median and were mostly too high, most of all in the magnets Fe and FeSn, at 1.7 and 2.6 times the measured."}, "notes": ["BoltzTraP2 interpolated the bands from 1357 irreducible k-points. The sums over the Fermi surface are at 300 K, without spin–orbit coupling. The plasma frequency is Drude's, unscreened. All electrons are taken to have one mean free path λ, which isn't calculated. Correlations that make electrons heavier are left out."], "structure": {"cell": {"a": 9.195, "b": 4.186, "c": 6.545, "beta": 110.34}, "sites": [["Sc", "4i", 0.3525, 0, 0.2261], ["Pt", "4i", 0.3516, 0, 0.8005], ["Zn", "2a", 0, 0, 0], ["Zn", "4i", 0.1196, 0, 0.4403]], "relaxed_in": "r²SCAN", "starting_structure": "a calculated one from the Alexandria database"}, "values": {"plasma_frequency_eV": 4.31, "rms_fermi_velocity_1e5_m_per_s": 4.98, "resistivity_times_mean_free_path_1e-16_ohm_m2": 14.2, "lowest_plasma_frequency_eV": 3.4, "highest_plasma_frequency_eV": 5.11, "resistivity_times_mean_free_path_along_best_axis_1e-16_ohm_m2": 10.8, "resistivity_times_mean_free_path_along_worst_axis_1e-16_ohm_m2": 21.6}, "ground_state": {"method": "r²SCAN", "program": "dft", "energy_above_hull_meV_per_atom": 32, "magnetic_order": "none"}, "notes_on_the_results": {"notes": ["The plasma frequency is 5.11 eV along b, 4.26 at 19° from the normal to the ab plane and 3.40 at 19° from a, with a root mean square of 4.31. On their own k-mesh, these sums have 0.48 states per eV and atom at the Fermi level.", "The resistivity times λ is 10.8 × 10⁻¹⁶ Ω m² along b, 13.8 at 24° from the normal to the ab plane and 21.6 at 4° from [10−1], with a harmonic mean of 14.2."]}, "run_times": {"this_property": ["r²SCAN single point with band energies, 5 runs (7 atoms, 400 k-points): from 9 s (bands at 205 k-points) to 17 s (bands at 1,357 k-points) on 16 vCPUs (AMD EPYC), summing to 61 s.", "BoltzTraP2, band interpolation and Boltzmann transport, 3 runs (7 atoms, 5 bands): from 5 s (205 irreducible k-points) to 9 s (1,357 irreducible k-points) on 4 vCPUs (AMD EPYC), summing to 21 s.", "Together these used 18 vCPU-minutes."]}}